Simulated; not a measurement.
{"formula": "WMoTe2Se2", "space_group": "P-6m2", "property": "point defect", "of": {"defect": "Se vacancy"}, "method": {"name": "r²SCAN+rVV10 supercell at one k-point, searched from several starting structures in PBEsol, corrected for its size, and set against HSE06's band edges", "program": "VASP 6.6.1, with our DFT code for the band edges and the permittivity, and pydefect 0.10.1 for the correction", "known_error": "Seven anion vacancies' levels were 0.6 eV from measured ones on average; formation energies were 0.5 eV off for Schottky and Frenkel pairs, nearly all in halides, and a like calculation of neutral oxygen vacancies was 0.8 eV off."}, "notes": ["Charges from +2 to −2 were calculated, in a supercell of 54 atoms whose images lie 10.2 Å apart. There, at one mean-value k-point, away from Γ, VASP relaxed ten defect structures with PBEsol, and then, with r²SCAN+rVV10, the best at each charge that the defect held. A relaxation stops, often at its first step in the second functional, once it is predicted to gain under 4 meV more in the first or 8 meV in the second, and that gain is counted. One that runs out of steps may have up to 50 meV left. The size correction (after Kumagai and Oba) uses a static permittivity of 7.5 to 18.2 by axis.", "The remaining notes are on the crystal's structure and ground state.", "Without spin–orbit coupling, a narrow gap in r²SCAN+rVV10 of a compound of Sb, Te, Hg or Tl can be too wide as well as too narrow.", "With spin–orbit coupling a gap in r²SCAN+rVV10 is usually too narrow, so it needn't be nearer the real one than the gap without."], "caution": "Some of these results are doubtful; see the notes after them.", "values": {"host_band_gap_eV": 1.06, "stable_charges": [0, -1], "further_charges_may_be_stable": true, "transition_levels": [{"charges": "0/-1", "above_valence_band_eV": 0.85, "below_conduction_band_eV": 0.21}], "formation_energy_with_fermi_level_at_valence_band_top_eV": {"0": 2.85, "-1": 3.7, "-2": 5.35}, "formation_energy_with_fermi_level_in_mid_gap_eV": 2.85, "growth_for_these_energies": {"favours_the_defect": "most", "chemical_potentials_from_elements_at_0_K_eV": {"Se": -0.92}, "in_equilibrium_with": ["the phases into which the crystal would decompose, in its place", "elemental W", "solid WSe₂ from the Materials Project"]}, "opposite_growth": {"chemical_potentials_from_elements_at_0_K_eV": {"Se": -0.68}, "in_equilibrium_with": ["the phases into which the crystal would decompose, in its place", "elemental Te", "solid MoTe₂ from the Materials Project", "solid WSe₂ from the Materials Project", "solid W₂MoSe₆ from our own calculations"], "adds_to_formation_energy_eV": 0.24}, "unpaired_electrons": {"0": 0, "-1": 1}, "capture_of_a_carrier": {"charge_before": -1, "captures": "hole", "zero_phonon_line_eV": 0.85, "relaxation_energy_eV": 0.12, "mean_phonon_energy_meV": 15, "huang_rhys_factor": 8.1, "classical_barrier_to_nonradiative_capture_eV": 1.08, "emission_peak_if_radiative_eV": 0.73, "emission_width_at_300_K_eV": 0.19}}, "structure": {"cell": {"a": 3.412, "c": 13.708}, "sites": [["W", "1a", 0, 0, 0], ["Mo", "1d", "1/3", "2/3", 0.5], ["Te", "2g", 0, 0, 0.3655], ["Se", "2h", "1/3", "2/3", 0.1187]], "relaxed_in": "r²SCAN+rVV10", "starting_structure": "a calculated one from the Alexandria database"}, "ground_state": {"method": "r²SCAN+rVV10", "program": "our DFT code", "energy_above_hull_meV_per_atom": 35, "magnetic_order": "none"}, "notes_on_the_results": {"notes": ["Aligned by the mean electrostatic potential, HSE06's valence-band top lies 0.18 eV below r²SCAN+rVV10's, and its conduction-band bottom 0.11 eV above r²SCAN+rVV10's, whose gap is 0.76 eV with the supercell's settings. These values leave out spin–orbit coupling, which narrows the ground state's gap by 0.13 eV. Unless it is said below, a deep level stays put while those edges move, so its depth changes by that edge's shift.", "At a charge of 0, its 3 nearest W (at first 2.56 Å away) move about 0.05 Å inwards. At a charge of −1, with one unpaired electron and 58% of the atoms' spin on one W, its 3 nearest W (at first 2.56 Å away) move about 0.05 Å inwards.", "These energies put the crystal 35 meV per atom above its competing phases of other formulas, so it is taken as level with them, which narrows the chemical potentials' range or fixes them.", "At a charge of −1 the defect can capture a hole from the valence-band top, which frees 0.85 eV. The atoms then move, by 2.7 amu^½ Å in mass-weighted distance, and give 0.12 eV to phonons, so the emission peaks at 0.73 eV. By the forces that set off that motion, the phonons' mean energy is 15 meV, and so the Huang–Rhys factor is 8.1. That makes the band 0.10 eV wide at half its height in the cold, and 0.19 eV at 300 K. The two states' parabolas cross 1.1 eV up, which is the classical barrier to capture without light. Any error in HSE06's gap passes into these energies. Stiff modes rule the phonons' mean energy, so the Huang–Rhys factor is a lower bound. In our tests in GaN, this method's emission peaks were 0.15 to 0.9 eV too low.", "With the Fermi level at the valence-band top, Te on Se's site and a distant vacancy of Te together cost 0.9 eV less, so there this vacancy may turn into such a pair.", "At a charge of −2, where it isn't stable, the last carriers may be the band's own, which only so small a cell holds near the defect."]}, "run_times": {"this_property": ["Our DFT code, r²SCAN single point, 2 runs (6 atoms): 8 s (98 k-points) and 11 s (363 k-points) on 4 vCPUs (AMD EPYC).", "Our DFT code, r²SCAN single point with band energies, 2 runs (6 atoms, 243 k-points): 10 s (bands at 18 k-points) and 21 s (bands at 98 k-points) on 4 vCPUs (AMD EPYC).", "Our DFT code, HSE06 single point with band energies (6 atoms, 128 k-points, bands at 3 k-points): 1.7 min on 16 vCPUs (Intel Xeon).", "Our DFT code, HSE06 single point (6 atoms, 128 k-points): 29 s on 16 vCPUs (AMD EPYC).", "Our DFT code, r²SCAN single point with band energies (6 atoms, 243 k-points, bands at 4 k-points): 10 s on 4 vCPUs (Intel Xeon).", "Our DFT code, r²SCAN DFPT Γ-point phonons, permittivity and Born charges with their ground state (6 atoms, 363 k-points, further k-points of its own for the field's response): 38 s on 16 vCPUs (AMD EPYC).", "pydefect, finite-size charge corrections, 11 runs: 2 to 4 s each on 4 vCPUs, summing to 27 s.", "Its runs, timed or not, include those on the perfect crystal, and any on an element, but not those behind its hull of competing phases."]}}